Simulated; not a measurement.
{"material": "amorphous SiO₂/largely crystalline HfO₂ with an oxide layer of 75% Ga and 25% Sn", "family": "dipole layers between amorphous silica and largely crystalline hafnia", "design": {"dopant": "Ga", "codopant": "Sn", "share": 25}, "added_cations_1e14_per_cm2": {"Ga": 5.44, "Sn": 1.81}, "method": "Learned potentials made this structure. NEP89 quenched the two films, and PET-MAD relaxed them, and then, with every mass set to 25 u, melted the middle of the stack at 5000 K, held it at 3200 K for 4.5 ps, cooled it to 1400 K in 9 ps and then to 100 K, and relaxed it. r²SCAN at 500 eV (PAW, Γ point, dipole correction) then relaxed it for up to 12 steps, towards 0.12 eV/Å. Atoms tagged 0 stayed where the potentials put them, and those tagged 2 moved as one body. The undoped stacks' and crystalline oxides' values were calculated beforehand in the DFT code, with the same PAW files. A threshold shift is the vacuum step of a blank, which is the same stack with a layer of HfO₂, less this stack's.", "check_against_measurements": "This method missed its check: for six elements, differences between mean shifts were 0.32 V off, where 0.25 was allowed and predicting no change gives 0.44. That supports a large change's direction, and not its size. The other quantities are unchecked. No measured shift was compared for Ga. No measured shift was compared for Sn.", "limits": "There is no silicon channel, gate metal or fixed charge, and the layer was put at the interface by hand. The potentials have no explicit long-range electrostatics. PET-MAD's energies favour large dipoles more than r²SCAN's do, so it probably exaggerates differences between layers. The slab's free faces can set its gap. The melt's height is fixed by an assumed volume for each oxide, which the added thickness mostly repeats.", "note": "This is one small glass. Its step scatters from glass to glass by 0.6 to 1.2 V, depending on the layer, so only the mean of many is a prediction. A state's shares are as the DFT code divides it among the atoms, and another division would give other shares.", "zero_of_the_shifts": "The blank only adds HfO₂ to HfO₂, which should shift nothing, yet its vacuum step lies 0.26 ± 0.05 V from that of the stack with no layer, for an unknown cause. So the zero of these shifts is unsure by about that much, and those from the blank were mostly more negative than the measured ones.", "threshold_shift_of_all_cells_V": {"mean": 0.078, "standard_error": 0.067, "cells": 119, "mean_from_the_stack_with_no_layer": 0.344}, "r2SCAN": {"vacuum_step_hafnia_less_silica_eV": -0.991, "slab_gap_eV": 3.351, "highest_filled_state_shares": {"O": 0.95, "Si": 0.0, "Hf": 0.05, "Ga": 0.0, "Sn": 0.0}, "lowest_empty_state_shares": {"O": 0.58, "Si": 0.03, "Hf": 0.05, "Ga": 0.15, "Sn": 0.19}, "threshold_shift_V": -0.602, "largest_force_left_eV_per_angstrom": 0.052, "dopants": {"Ga": {"effective_coordination_number": 4.09, "oxygen_bond_angstrom": 1.881, "share_of_its_oxygens_on_Si": 0.48, "share_of_its_oxygens_on_Hf": 0.43}, "Sn": {"effective_coordination_number": 5.24, "oxygen_bond_angstrom": 2.032, "share_of_its_oxygens_on_Si": 0.3, "share_of_its_oxygens_on_Hf": 0.5}}, "Si_O_Si_bridges": 40, "oxygens_on_one_Si": 16, "O_O_bonds": 0}, "structure_from_the_learned_potentials": {"cell_angstrom": [10.5, 10.5, 29.0], "elements": "O O O Si O O Si O O Si Si Si O O Si Si O Si O Si O Si Si Si O O Si O Si O O O Si Si O O Si O O Si O O Si O O O O O O O O O O Si O Si Si O O Si O O O O O O O O Si O O O O O O O Hf Hf Hf Hf Hf Hf O Hf O Hf O O O O Hf O Hf O O O Hf O O Hf O O O O O O Hf Hf O O O O Hf Hf O O O O O O O O O O Hf O O O O O Hf Hf Hf Hf O Hf O Hf O O O O O Hf O O O Ga Sn Ga Ga O O O O O O O Ga O Ga O O Sn Ga", "tags": "100100001000001110111101111100100010100001000010111100110001100001110101211222212111111212221122221122111111212121212111212221212211222212121221111111111111111111111", "positions_angstrom": [[1.91, 3.536, 13.988], [1.394, 6.51, 7.598], [8.62, 4.161, 5.34], [9.409, 6.251, 10.586], [8.257, 10.079, 8.88], [5.277, 7.773, 5.812], [3.845, 8.242, 6.38], [9.301, 0.424, 6.779], [5.125, 8.354, 10.322], [4.896, 7.31, 9.091], [1.675, 0.043, 8.966], [8.517, 4.153, 8.468], [9.757, 8.275, 7.512], [2.667, 0.768, 7.929], [7.65, 0.671, 10.008], [6.195, 1.866, 16.043], [8.323, 5.269, 14.607], [6.628, 7.547, 6.666], [4.37, 5.931, 9.845], [2.541, 0.122, 12.05], [4.192, 2.322, 10.176], [8.441, 8.902, 11.665], [4.367, 3.67, 6.383], [4.727, 8.38, 11.927], [8.642, 1.545, 10.973], [10.005, 5.803, 12.088], [7.344, 7.887, 16.601], [9.76, 9.892, 11.754], [2.022, 5.938, 6.215], [6.277, 7.185, 8.233], [7.267, 9.948, 11.12], [3.202, 4.806, 6.249], [3.911, 0.792, 6.918], [8.727, 9.536, 7.43], [4.524, 4.106, 11.961], [3.847, 7.892, 7.984], [9.298, 0.915, 12.304], [3.892, 2.138, 5.96], [4.679, 3.568, 7.972], [0.535, 7.675, 8.318], [0.061, 2.708, 6.509], [10.313, 1.916, 12.986], [7.195, 4.681, 6.011], [7.486, 8.92, 6.598], [1.434, 8.998, 8.562], [0.747, 5.16, 5.498], [8.461, 8.324, 13.225], [3.81, 9.864, 6.137], [0.071, 6.913, 9.68], [6.624, 1.872, 9.566], [5.728, 9.085, 12.978], [1.563, 0.005, 13.312], [7.202, 4.192, 7.549], [10.064, 4.243, 6.16], [8.402, 7.519, 10.827], [3.927, 5.534, 11.403], [5.148, 2.332, 8.901], [7.341, 6.294, 5.949], [0.371, 0.977, 8.765], [4.492, 2.472, 11.779], [2.012, 0.227, 10.523], [2.702, 7.331, 5.626], [9.688, 4.899, 7.611], [8.979, 2.593, 8.585], [5.714, 4.137, 5.533], [3.266, 1.576, 12.417], [2.312, 5.405, 11.527], [8.587, 5.011, 9.872], [9.943, 1.676, 7.633], [4.463, 6.801, 12.3], [5.21, 1.019, 7.914], [3.388, 9.263, 12.03], [9.944, 0.893, 23.66], [7.621, 8.921, 17.861], [8.567, 1.332, 18.832], [1.195, 3.286, 21.644], [2.947, 4.703, 22.125], [1.194, 2.04, 23.232], [8.2, 7.285, 23.235], [1.208, 1.561, 14.488], [6.447, 4.704, 22.124], [9.537, 1.736, 17.011], [4.671, 10.002, 17.851], [1.685, 7.927, 16.067], [6.462, 7.25, 19.775], [2.541, 0.492, 17.897], [4.587, 7.174, 17.998], [8.206, 8.534, 21.652], [6.12, 8.379, 15.735], [1.196, 5.814, 21.844], [9.947, 9.949, 22.138], [1.198, 8.535, 21.651], [1.327, 3.174, 19.46], [9.984, 3.957, 19.922], [9.95, 8.581, 23.614], [2.946, 8.583, 23.608], [8.196, 2.038, 23.23], [2.944, 3.336, 23.6], [6.355, 9.763, 20.027], [4.738, 3.138, 19.421], [9.945, 3.334, 23.605], [4.695, 0.565, 21.841], [9.866, 7.049, 19.572], [7.559, 1.03, 16.517], [6.566, 4.514, 19.858], [3.195, 8.974, 15.577], [4.566, 8.516, 19.517], [2.991, 5.885, 18.305], [4.698, 5.818, 21.837], [2.888, 9.769, 19.885], [6.444, 3.334, 23.596], [2.874, 7.227, 19.84], [2.944, 9.951, 22.134], [8.348, 8.195, 19.678], [2.951, 6.14, 23.653], [6.363, 1.978, 19.835], [8.198, 0.561, 21.845], [0.704, 1.605, 18.29], [10.163, 0.424, 15.546], [1.718, 4.214, 17.771], [2.946, 0.895, 23.656], [0.658, 5.726, 14.423], [1.194, 0.563, 21.847], [4.693, 3.291, 21.641], [6.445, 9.952, 22.133], [8.206, 0.41, 13.538], [6.448, 6.141, 23.652], [9.917, 9.566, 20.019], [8.202, 3.286, 21.643], [8.198, 5.814, 21.841], [8.141, 3.203, 19.533], [6.684, 0.499, 18.49], [4.694, 2.041, 23.226], [4.699, 7.287, 23.231], [9.946, 6.139, 23.657], [9.947, 4.701, 22.129], [1.358, 9.379, 17.651], [1.198, 7.286, 23.236], [7.208, 6.263, 17.101], [6.449, 8.583, 23.605], [5.437, 1.947, 17.502], [4.697, 8.54, 21.649], [6.443, 0.894, 23.654], [1.042, 8.278, 19.472], [0.297, 8.274, 14.582], [2.708, 6.03, 16.082], [8.702, 8.009, 15.725], [9.315, 9.534, 14.647], [1.488, 4.449, 15.788], [4.816, 9.571, 15.972], [6.292, 0.297, 13.261], [5.49, 0.693, 15.061], [1.288, 6.966, 17.848], [5.832, 1.783, 12.336], [8.428, 3.59, 17.486], [4.736, 4.629, 18.08], [2.953, 4.457, 19.986], [0.09, 2.98, 15.822], [6.018, 5.938, 18.578], [6.468, 3.307, 15.434], [1.192, 4.904, 12.813], [3.103, 1.974, 19.233], [2.463, 1.281, 16.094], [9.44, 6.735, 14.061], [7.641, 4.576, 16.094]]}, "structure_after_r2SCAN": {"cell_angstrom": [10.5, 10.5, 29.0], "elements": "O O O Si O O Si O O Si Si Si O O Si Si O Si O Si O Si Si Si O O Si O Si O O O Si Si O O Si O O Si O O Si O O O O O O O O O O Si O Si Si O O Si O O O O O O O O Si O O O O O O O Hf Hf Hf Hf Hf Hf O Hf O Hf O O O O Hf O Hf O O O Hf O O Hf O O O O O O Hf Hf O O O O Hf Hf O O O O O O O O O O Hf O O O O O Hf Hf Hf Hf O Hf O Hf O O O O O Hf O O O Ga Sn Ga Ga O O O O O O O Ga O Ga O O Sn Ga", "tags": "100100001000001110111101111100100010100001000010111100110001100001110101211222212111111212221122221122111111212121212111212221212211222212121221111111111111111111111", "positions_angstrom": [[1.781, 3.644, 13.794], [1.394, 6.51, 7.598], [8.62, 4.161, 5.34], [9.334, 6.303, 10.509], [8.257, 10.079, 8.88], [5.277, 7.773, 5.812], [3.845, 8.242, 6.38], [9.301, 0.424, 6.779], [5.065, 8.37, 10.309], [4.896, 7.31, 9.091], [1.675, 0.043, 8.966], [8.517, 4.153, 8.468], [9.757, 8.275, 7.512], [2.667, 0.768, 7.929], [7.614, 0.706, 9.944], [6.008, 1.961, 15.8], [8.176, 5.334, 14.379], [6.628, 7.547, 6.666], [4.378, 5.928, 9.825], [2.486, 0.089, 12.036], [4.159, 2.297, 10.149], [8.332, 8.939, 11.537], [4.367, 3.67, 6.383], [4.631, 8.377, 11.901], [8.602, 1.578, 10.886], [9.918, 5.888, 12.012], [7.162, 7.969, 16.371], [9.666, 9.906, 11.645], [2.022, 5.938, 6.215], [6.277, 7.185, 8.233], [7.156, 10.009, 11.039], [3.202, 4.806, 6.249], [3.911, 0.792, 6.918], [8.727, 9.536, 7.43], [4.388, 4.109, 11.927], [3.847, 7.892, 7.984], [9.244, 0.937, 12.204], [3.892, 2.138, 5.96], [4.679, 3.568, 7.972], [0.535, 7.675, 8.318], [0.061, 2.708, 6.509], [10.243, 1.973, 12.838], [7.195, 4.681, 6.011], [7.486, 8.92, 6.598], [1.434, 8.998, 8.562], [0.747, 5.16, 5.498], [8.264, 8.349, 13.066], [3.81, 9.864, 6.137], [0.055, 6.914, 9.662], [6.625, 1.937, 9.521], [5.601, 9.169, 12.897], [1.439, 0.028, 13.233], [7.202, 4.192, 7.549], [10.064, 4.243, 6.16], [8.326, 7.578, 10.66], [3.869, 5.559, 11.367], [5.148, 2.332, 8.901], [7.341, 6.294, 5.949], [0.371, 0.977, 8.765], [4.428, 2.482, 11.75], [2.014, 0.25, 10.505], [2.702, 7.331, 5.626], [9.688, 4.899, 7.611], [8.979, 2.593, 8.585], [5.714, 4.137, 5.533], [3.259, 1.523, 12.416], [2.248, 5.525, 11.441], [8.537, 5.03, 9.848], [9.943, 1.676, 7.633], [4.433, 6.796, 12.283], [5.21, 1.019, 7.914], [3.236, 9.171, 12.011], [9.733, 0.968, 23.377], [7.414, 9.026, 17.609], [8.376, 1.427, 18.582], [0.983, 3.361, 21.361], [2.736, 4.778, 21.842], [0.983, 2.116, 22.948], [7.989, 7.36, 22.952], [1.12, 1.642, 14.331], [6.235, 4.78, 21.841], [9.366, 1.835, 16.775], [4.47, 10.073, 17.58], [1.556, 7.936, 15.782], [6.262, 7.324, 19.517], [2.357, 0.548, 17.695], [4.398, 7.258, 17.742], [7.995, 8.61, 21.369], [5.958, 8.455, 15.485], [0.985, 5.889, 21.561], [9.736, 10.025, 21.855], [0.987, 8.61, 21.368], [1.129, 3.23, 19.216], [9.783, 4.028, 19.642], [9.739, 8.657, 23.331], [2.735, 8.659, 23.325], [7.984, 2.114, 22.947], [2.733, 3.411, 23.317], [6.142, 9.848, 19.748], [4.542, 3.209, 19.155], [9.734, 3.41, 23.322], [4.484, 0.64, 21.558], [9.652, 7.105, 19.261], [7.386, 1.143, 16.256], [6.36, 4.599, 19.591], [3.048, 8.986, 15.261], [4.374, 8.603, 19.244], [2.809, 5.954, 18.067], [4.486, 5.893, 21.554], [2.691, 9.866, 19.61], [6.232, 3.41, 23.312], [2.662, 7.322, 19.566], [2.733, 10.027, 21.851], [8.144, 8.257, 19.406], [2.74, 6.216, 23.37], [6.165, 2.062, 19.582], [7.987, 0.637, 21.562], [0.518, 1.665, 18.052], [10.047, 0.501, 15.387], [1.532, 4.284, 17.557], [2.734, 0.97, 23.373], [0.547, 5.874, 14.334], [0.982, 0.638, 21.564], [4.482, 3.367, 21.358], [6.234, 10.028, 21.85], [8.135, 0.45, 13.423], [6.236, 6.217, 23.369], [9.713, 9.626, 19.716], [7.99, 3.361, 21.36], [7.987, 5.89, 21.558], [7.938, 3.291, 19.264], [6.5, 0.598, 18.236], [4.483, 2.116, 22.942], [4.488, 7.363, 22.948], [9.735, 6.215, 23.374], [9.736, 4.776, 21.846], [1.224, 9.406, 17.361], [0.986, 7.362, 22.953], [7.021, 6.351, 16.856], [6.237, 8.659, 23.322], [5.249, 2.033, 17.256], [4.486, 8.615, 21.366], [6.232, 0.97, 23.371], [0.825, 8.327, 19.172], [0.134, 8.372, 14.34], [2.629, 6.054, 15.872], [8.562, 8.077, 15.558], [9.191, 9.608, 14.509], [1.369, 4.51, 15.599], [4.634, 9.634, 15.712], [6.225, 0.349, 13.128], [5.324, 0.763, 14.846], [1.088, 6.994, 17.557], [5.819, 1.869, 12.253], [8.223, 3.68, 17.219], [4.547, 4.701, 17.814], [2.754, 4.535, 19.722], [-0.044, 3.066, 15.605], [5.816, 6.017, 18.314], [6.248, 3.404, 15.178], [1.084, 5.054, 12.695], [2.908, 2.051, 18.999], [2.378, 1.383, 15.906], [9.288, 6.82, 13.919], [7.425, 4.662, 15.839]]}, "run_times": ["melt and quench of 2 cells with the learned potential PET-MAD, 64 runs (165 atoms): 4,170 to 7,216 s each on 4 vCPUs (AMD EPYC).", "r²SCAN relaxation, 128 runs (165 atoms): 129 to 1,462 s each on 16 vCPUs (AMD EPYC, Intel Xeon).", "HSE06 single point, 4 runs (165 atoms): 573 to 1,313 s each on 16 vCPUs (AMD EPYC, Intel Xeon)."]}